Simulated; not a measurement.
{"formula": "Zr4Al3", "space_group": "P6/mmm", "property": "Raman spectrum", "method": {"name": "harmonic modes at Γ, from force constants by perturbation theory in r²SCAN", "program": "The DFT code, with our own scripts for the modes and their symmetries", "known_error": "In our tests on 8 metals, half of 23 measured Raman lines were met within 2.1%, but three were 13 to 15% off."}, "notes": ["The lines' areas aren't calculated.", "The k-points can move a metal's low modes far: in our tests a denser mesh raised one by half in one metal, and made a large imaginary one real in another."], "caution": "Some of these results are doubtful; see the notes after them.", "structure": {"cell": {"a": 5.441, "c": 5.392}, "sites": [["Zr", "2c", "1/3", "2/3", 0], ["Zr", "2e", 0, 0, 0.2391], ["Al", "3g", 0.5, 0, 0.5]], "relaxed_in": "r²SCAN", "starting_structure": "a calculated one from the Materials Project"}, "values": {"lines_allowed_by_symmetry": 3, "strongest_line_cm-1": null, "strongest_line_percent_of_area": null, "strongest_line_efficiency_1e-9_per_cm_per_sr": null, "total_efficiency_1e-9_per_cm_per_sr": null, "lines": [{"frequency_cm-1": 141, "symmetry": "E1g", "kinetic_energy_and_motion": "Zr 100%"}, {"frequency_cm-1": 151, "symmetry": "E2g", "kinetic_energy_and_motion": "Zr 100%"}, {"frequency_cm-1": 260, "symmetry": "A1g", "kinetic_energy_and_motion": "Zr 100%"}], "optical_modes_by_where_symmetry_allows_them": {"Raman": "A1g + E1g + E2g", "infrared": "2A2u + 3E1u", "neither Raman nor infrared": "B1g + B1u + B2u + E2u"}}, "ground_state": {"method": "r²SCAN", "program": "dft", "energy_above_hull_meV_per_atom": 0, "magnetic_order": "none"}, "notes_on_the_results": {"notes": ["In r²SCAN the crystal has no gap, so any laser would be in resonance.", "A separate calculation of its harmonic spectrum, by frozen waves, found no imaginary mode at its own wavevectors."]}, "run_times": {"this_property": ["r²SCAN DFPT Γ-point phonons with their ground state (7 atoms, 9×9×9 k-mesh): 3.3 min on 16 vCPUs (AMD EPYC)."]}}